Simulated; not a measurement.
{"conductor": "OsAl (CsCl type)", "space_group": "Pm-3m (221)", "shape": "a free-standing wire along [100]", "atoms_in_the_bare_cut's_repeat": "Al2Os2", "nominal_diameter_nm_at_r²SCAN's_lattice": 0.48, "series": ["The wires of OsAl (CsCl type) along [100]"], "about": "The ballistic conductance counts the channels that are open along the current, with the atoms at rest. It's the most that this perfect periodic structure could pass, with ideal contacts, and isn't a resistivity: a real line conducts far less once it's longer than a mean free path, and roughness can scatter its surface's states most.", "method": "Plane-wave PAW DFT in VASP, in r²SCAN, PBEsol, RPBE and PBEsol+SOC, at 450 eV, with the datasets Al and Os, about 11 Å of vacuum and no dipole correction. The structure is r²SCAN's, and in PBEsol and RPBE it's scaled evenly to that method's own bulk volume, without being relaxed again. PBEsol+SOC adds spin–orbit coupling to PBEsol's converged potential, without further self-consistency. The self-consistent run, which gives the work function, has a Gaussian smearing of 0.06 eV, and k-points that span 60 Å or more. In its fixed potential we took the bands and their slopes at 89 k-points in r²SCAN, on a mesh that is 5 times as fine near the Fermi level. Our own script then continued each level linearly across its cell of that mesh, found the chemical potential at 300 K, and averaged the number of open channels over the electrons' energies. The bulk's values are calculated likewise, along the same direction. The nominal diameter and cross-section are those of a cylinder that holds the conductor's atoms at the bulk's mean volume for an atom. The excess energy is at 0 K, over as much of the bulk crystal as its atoms make. 1 fΩ m² is 10⁻¹⁵ Ω m², and one quantum is 77.5 µS.", "structure_found_by": "Of the round cuts of about this diameter through the crystal, we took the one that breaks the fewest bonds for its girth and keeps near the formula, by a count of bonds and not by DFT. It keeps r²SCAN's bulk lattice along its axis, in the shortest repeat. PBEsol relaxed all its atoms, both as cut and from a shaken start with no symmetry. The shaken one ended no lower, to within 4 meV, so r²SCAN then relaxed the other. Longer repeats and other packings weren't searched, so it needn't be the lowest form, and a real wire might reconstruct or break up. r²SCAN's relaxation has 0.1 eV of smearing, and k-points that span 80 Å or more. With those it also tried a start with parallel moments and one with mixed signs. No moment of 0.1 μB stayed that lowers the cell by 3 meV, so the final runs start with no spin. r²SCAN was also searched again with its final run's settings, from parallel and mixed moments, and the lowest settled state is taken if it's over 3 meV lower, in that method alone and with no further relaxation.", "tests": "Our sums gave free electrons' exact conductance within 1% in one, two and three dimensions, but they can miscount at a node or a small gap, usually upwards, unless the mesh there is very fine. Several metals' bulk conductances are within about 1% of those that a second code, our DFT code, gave by another method, and CoSi's and CuAl2's within 3%. A finer mesh moved most tested bulks' by at most about 1%. In six wires, of Cu, Ru, Mo, NiAl, CoSi and NbAs, a cutoff of 600 eV, 5 Å more vacuum or denser k-points in the self-consistent run moved r²SCAN's conductance by at most 1.3%, its excess energy by 0.2% and its work function by 0.09 eV (2%). Two other settings matter more. ", "lab_check": "The conductance hasn't been checked against measurements. The work functions missed our check, on 24 clean faces of ten elements, in films of 1.5 nm or more, against Derry, Kern and Worth's recommended values (as arXiv:1902.07811 quotes them). On average r²SCAN's were 0.28 eV (5.9%) off, PBEsol's 0.20 eV (4.2%) and RPBE's 0.41 eV (8.7%), mostly too low, where our mark was 5%. Their changes between faces were 38 to 43% off, against a mark of 35%, though about 89% had the right sign.", "doubts": ["Some of these results are doubtful; see the notes after them."], "results": {"r²SCAN": {"ballistic_conductance_along": {"[100]": {"in_quanta_of_2e2_over_h": 4.0, "per_area_of_the_cross_section_per_fOhm_m2": 1.73, "the_bulk's_per_fOhm_m2": 1.26, "over_the_bulk's": 1.37, "quanta_with_the_chemical_potential_shifted_by_eV": {"-0.2": 5.23, "-0.1": 4.19, "+0.1": 3.99, "+0.2": 3.75}, "conductivity_over_the_bulk's_if_all_states_had_one_lifetime": 1.15}}, "density_of_states_at_the_chemical_potential_per_eV_and_atom_of_the_conductor": 0.642, "the_bulk's_density_of_states": 0.623, "work_function_eV": 4.14, "excess_energy_eV_per_atom": 2.158, "excess_energy_per_nominal_surface_J_m2": 3.07}, "PBEsol": {"lengths_scaled_by": 0.9991, "ballistic_conductance_along": {"[100]": {"in_quanta_of_2e2_over_h": 4.21, "per_area_of_the_cross_section_per_fOhm_m2": 1.82, "the_bulk's_per_fOhm_m2": 1.27, "over_the_bulk's": 1.44, "quanta_with_the_chemical_potential_shifted_by_eV": {"-0.2": 5.28, "-0.1": 4.94, "+0.1": 3.54, "+0.2": 2.65}, "conductivity_over_the_bulk's_if_all_states_had_one_lifetime": 1.04}}, "density_of_states_at_the_chemical_potential_per_eV_and_atom_of_the_conductor": 1.42, "the_bulk's_density_of_states": 0.643, "work_function_eV": 4.23, "excess_energy_eV_per_atom": 2.217, "excess_energy_per_nominal_surface_J_m2": 3.16}, "RPBE": {"lengths_scaled_by": 1.0117, "ballistic_conductance_along": {"[100]": {"in_quanta_of_2e2_over_h": 4.09, "per_area_of_the_cross_section_per_fOhm_m2": 1.72, "the_bulk's_per_fOhm_m2": 1.23, "over_the_bulk's": 1.4, "quanta_with_the_chemical_potential_shifted_by_eV": {"-0.2": 5.32, "-0.1": 4.84, "+0.1": 3.82, "+0.2": 2.61}, "conductivity_over_the_bulk's_if_all_states_had_one_lifetime": 1.06}}, "density_of_states_at_the_chemical_potential_per_eV_and_atom_of_the_conductor": 1.07, "the_bulk's_density_of_states": 0.683, "work_function_eV": 4.06, "excess_energy_eV_per_atom": 1.881, "excess_energy_per_nominal_surface_J_m2": 2.61}, "PBEsol+SOC": {"lengths_scaled_by": 0.9991, "ballistic_conductance_along": {"[100]": {"in_quanta_of_2e2_over_h": 4.33, "per_area_of_the_cross_section_per_fOhm_m2": 1.87, "the_bulk's_per_fOhm_m2": 1.21, "over_the_bulk's": 1.54, "quanta_with_the_chemical_potential_shifted_by_eV": {"-0.2": 3.62, "-0.1": 4.84, "+0.1": 3.4, "+0.2": 2.92}, "conductivity_over_the_bulk's_if_all_states_had_one_lifetime": 1.03}}, "density_of_states_at_the_chemical_potential_per_eV_and_atom_of_the_conductor": 1.9, "the_bulk's_density_of_states": 0.63}}, "agreement_on_the_conductance_per_area": {"[100]": {"range_across_methods_as_percent_of_their_mean": 8, "it_is": "above the bulk's in every method"}}, "inside_the_wire": {"about": "In r²SCAN. The shares of the conductance along [100] weigh each state by its projections on the atoms' spheres, which favour d orbitals.", "a_bond_joins_atoms_of_the_ideal_cut_within_A": 3.12, "percent_of_the_bulk's_bonds_lost": 50, "mean_change_in_a_bond's_length_percent": -3.9, "widest_distance_across_between_nuclei_A": 2.8, "percent_of_atoms_that_lost_a_bond": 100, "percent_of_the_conductance_on_those": 100}, "structure_in_r²SCAN": {"repeat_A": [[2.9976, 0.0, 0.0]], "currents'_directions": {"[100]": [1.0, 0.0, 0.0]}, "atoms_A": [["Al", 0.0, 3.5, 4.684], ["Os", 1.499, 2.106, 6.062], ["Os", 1.499, 4.894, 6.062], ["Al", 0.0, 3.5, 7.44]]}, "notes_on_the_results": {"doubts": ["In r²SCAN a start from larger moments didn't settle or gave no result."]}, "run_times": ["r²SCAN relaxation of a bulk crystal, in VASP (2 atoms): 13 s on 16 vCPUs (AMD EPYC).", "r²SCAN bands of a bulk crystal, in VASP (2 atoms): 427 s on 16 vCPUs (AMD EPYC).", "PBEsol relaxation of a bulk crystal, in VASP, 2 runs (2 atoms): 7 to 10 s each on 16 vCPUs (AMD EPYC, Intel Xeon).", "PBEsol bands of a bulk crystal, in VASP (2 atoms): 176 s on 16 vCPUs (AMD EPYC).", "RPBE relaxation of a bulk crystal, in VASP, 2 runs (2 atoms): 8 to 12 s each on 16 vCPUs (AMD EPYC).", "RPBE bands of a bulk crystal, in VASP (2 atoms): 134 s on 16 vCPUs (Intel Xeon).", "PBEsol bands with spin–orbit coupling of a bulk crystal, in VASP (2 atoms): 697 s on 16 vCPUs (AMD EPYC).", "PBEsol relaxation of a wire, in VASP, 2 runs (4 atoms): 56 to 91 s each on 16 vCPUs (AMD EPYC).", "r²SCAN relaxation of a wire, in VASP (4 atoms): 143 s on 16 vCPUs (Intel Xeon).", "r²SCAN single point of a wire, in VASP, 4 runs (4 atoms): 111 to 1,012 s each on 16 vCPUs (AMD EPYC, Intel Xeon).", "r²SCAN bands of a wire, in VASP (4 atoms): 149 s on 16 vCPUs (AMD EPYC).", "r²SCAN single point of a bulk crystal, in VASP (2 atoms): 49 s on 16 vCPUs (AMD EPYC).", "PBEsol bands of a wire, in VASP (4 atoms): 117 s on 16 vCPUs (AMD EPYC).", "PBEsol single point of a bulk crystal, in VASP (2 atoms): 35 s on 16 vCPUs (AMD EPYC).", "RPBE bands of a wire, in VASP (4 atoms): 94 s on 16 vCPUs (AMD EPYC).", "RPBE single point of a bulk crystal, in VASP (2 atoms): 19 s on 16 vCPUs (AMD EPYC).", "PBEsol bands with spin–orbit coupling of a wire, in VASP (4 atoms): 332 s on 16 vCPUs (AMD EPYC)."]}